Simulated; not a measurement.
{"property": "formation energy and charge levels of a defect in a 2D semiconductor or insulator", "host": "monolayer SnS₂ (1T)", "formula": "SnS2", "defect": "Cl on a site of S beside Cl on a site of S across the layer", "symbol": "Cl_S–Cl_S(across)", "series": ["Atoms on a site of S, beside another of the same across the layer, in monolayer SnS₂, with what is put in changing", "Monolayers with Cl on the site of an anion beside Cl on the site of an anion across the layer, with the host changing"], "method": "Plane-wave PAW DFT in our DFT code, on a free-standing monolayer that repeats only in its plane, with no symmetry and no vibrations. r²SCAN+rVV10 made 78 rough relaxations in a cell of 36 sites at one k-point, from different sites, remade bonds, random moves and net spins, and from the lowest neutral shapes among 120 relaxations in a learned potential. The search had no starts from the learned potential PET-MAD. In 3,051 other cases its starts gave a neutral form over 0.1 eV (4% of a typical gap) below the other first starts' in 1.0%, and such a form of another defect in 2.4%. That test covered only neutral states. r²SCAN+rVV10 relaxed the lowest few at each charge in the main cell of 108 sites at Γ, and HSE06, which has no dispersion here, relaxed the lowest few of those, and each charge's shape at the next. r²SCAN+rVV10 also tried HSE06's lowest. rev-vdW-DF2 relaxed only r²SCAN+rVV10's lowest, or failing that HSE06's. Each of these three functionals has its own lattice, which is held. Forces were brought under 0.025 eV/Å. The charges from −2 to +2 were tried. The screened hybrid is a single point on HSE06's structure. It is r²SCAN with a share of exact exchange that follows the sheet's calculated screening, from 13% at short range to 100% at long range. Spin–orbit coupling is only in the values that name it, which are single points with any moment along the normal. Each listed charge's lowest state in the main cell was tested by our DFT code's search for lower electronic states. A charged cell is corrected to a lone defect by our own form of the dielectric-slab correction (after Komsa and others, Phys. Rev. X 4, 031044), with r²SCAN+rVV10's static polarisabilities and the far atoms' potentials.", "lab_check_and_known_error": "This kind missed its lab check for levels, sites and ionisation energies, and passed it for the type of doping. The levels were measured by tunnelling in Mo and W dichalcogenides on substrates, while these sheets are free, and are themselves uncertain by 0.1 to 0.35 eV. With spin–orbit shifts added, HSE06's one-electron levels missed 21 measured depths by 0.30 eV on average (14% of the gap, against a mark of 10%), mostly by being shallower, and ordered 87% of clearly different pairs rightly. Its charge transition levels missed 12 by 0.29 eV (15%), the screened hybrid's by 0.27 (14%), and both ordered only 55% rightly. HSE06 had the measured type of doping in 24 of 26 cases, and the site, shape or spin in 10 of 14, some of them measured on thicker crystals, and two hosts' ionisation energies missed by 3% on average. Before doubtful measurements were set aside those were 25 of 29, 10 of 15 and, for three hosts, 6%. No formation energy was checked against a measurement. In r²SCAN+rVV10, and mostly in Mo and W dichalcogenides, a cell about twice as large moved formation energies and levels by 0.02 eV on average (under 1% of the mean energy or gap), though a shallow carrier's can move by 0.2. In that functional VASP repeated 49 formation energies to 0.02 eV on average (0.7% of their mean size), and 99 levels to under 0.01 eV (0.3% of the gap). In 59 cases from across this kind, a search with three times the starts found an HSE06 state that was over 0.1 eV lower (4% of a typical gap) at 10 of 195 charges, by up to 0.85 eV, though at none in a Mo or W dichalcogenide.", "definitions": "A defect counts as named while its guests stay near their sites and no other atom leaves its own by most of a bond. Other defects of the same atoms, such as swaps, weren't searched in full. Charge transition levels are thermodynamic, between the lowest shapes and spins found at each charge, and include the weakly screened energy of charging a sheet in vacuum. Of the band gaps, only the screened hybrid's and G₀W₀'s have that energy too, so a level just beyond another method's edge (a negative depth) can be inside a free sheet's gap. The screened hybrid's depths can be a few tenths of an eV too large, as its gap is mostly wider than G₀W₀'s and lacks spin–orbit coupling. A substrate or a dielectric would narrow the gap, and make donors and acceptors shallower. A carrier spreads over the cell if its mean weight on the outer half of the atoms is over 60% of that on all. A charge that is only such a carrier isn't counted, and a method that doesn't hold a charge has no value for its levels. A defect that is positive at mid-gap acts as a donor, and one that is negative as an acceptor, while a neutral one may still be a deep trap. There two charges are given where a level lies within 0.1 eV, and a neutral defect's spread carrier counts as given up. The screening length is 2π times the in-plane polarisability. One-electron levels are Kohn–Sham eigenvalues above that method's valence band, aligned by the far atoms with no charge correction. They're among the ten bands on either side of the last filled one, less those that spread over the cell. Without spin or spin–orbit coupling each holds two electrons. HSE06's solid reservoirs have r²SCAN+rVV10's cells, which are scaled to its own minimum unless they hold layers, chains or molecules. In a limit that is rich in one of the host's elements, the monolayer sets the other's, and no further compound is considered. A method in which the monolayer is unstable against its elements has no such limits. Heights count from the bent sheet, and nearest atoms are in Å from the defect's middle, with z along the normal. Moments are Hirshfeld's. A small v is a vacancy.", "notes": ["In HSE06 the charge -1 is stable over less than 0.15 eV, which is within the method's error.", "In the screened hybrid the charge -2 is stable over less than 0.15 eV, which is within the method's error."], "host_values": {"lattice_constants_Å": {"HSE06": [3.66], "r²SCAN+rVV10": [3.655], "rev-vdW-DF2": [3.683]}, "bonds_in_HSE06_Å": {"Sn–S": [2.56]}, "band_gap_eV": {"HSE06": 2.52, "screened hybrid": 3.58, "r²SCAN+rVV10": 1.95, "rev-vdW-DF2": 1.48, "r²SCAN+rVV10 with spin–orbit coupling": 1.96, "G₀W₀ from r²SCAN, on HSE06's structure": 3.38}, "valence_band_from_the_vacuum_eV": {"HSE06": -7.44, "screened hybrid": -8.03, "r²SCAN+rVV10": -7.11, "rev-vdW-DF2": -6.95, "r²SCAN+rVV10 with spin–orbit coupling": -7.11}, "static_screening_length_in_r²SCAN+rVV10_Å": 46.2, "carriers_trapped_by_the_perfect_sheet": {"about": "In the same cells and methods, the sheet with no defect was searched for a pair of holes or of electrons that traps itself, from joined atoms and broken bonds, and in HSE06 for a single carrier, from a few distortions. A positive depth means that they are lower trapped than in the band, and a negative one that the state is metastable. No barrier to trapping was calculated, and none of this was checked against a measurement.", "states": [{"carriers": "two holes", "structure_in_HSE06": "Of the host's atoms, these have drawn together: S–S from 3.66 to 2.11 Å. Of the host's atoms, these have drawn apart: S–Sn from 2.56 to 3.73 Å and S–Sn from 2.56 to 3.74 Å. The sheet bends by 0.2 Å across the cell.", "transition": "(+2/0)", "above_the_valence_band_eV": {"HSE06": 0.08, "screened hybrid": 0.51, "r²SCAN+rVV10": -0.37}}]}, "formation_energy_eV_per_formula_unit": {"HSE06": -1.36, "r²SCAN+rVV10": -1.38, "rev-vdW-DF2": -1.11}}, "formation_energy_when_neutral_eV": {"from Cl₂ gas and α-S": {"HSE06": -0.27, "r²SCAN+rVV10": -0.69, "rev-vdW-DF2": -1.1}, "on the two limits": "They are lower bounds, since a guest's own compounds with the host's elements may form first, which can raise them by several eV.", "Sn-rich, with Cl from Cl₂ gas": {"HSE06": -1.62, "r²SCAN+rVV10": -2.06, "rev-vdW-DF2": -2.21}, "S-rich, with Cl from Cl₂ gas": {"HSE06": -0.27, "r²SCAN+rVV10": -0.69, "rev-vdW-DF2": -1.1}}, "energy_to_part_it_into_its_two_neutral_defects_eV": {"HSE06": 0.42, "r²SCAN+rVV10": 0.07, "rev-vdW-DF2": 0.01}, "charge_with_the_Fermi_level_at_mid_gap": {"HSE06": "+2 or +1", "screened hybrid": "+2 or +1", "r²SCAN+rVV10": "+1", "rev-vdW-DF2": "+1"}, "charges_stable_within_the_gap": {"HSE06": [2, 1, 0, -1], "screened hybrid": [2, 1, 0, -1, -2]}, "charge_transition_levels": [{"transition": "(+2/+1)", "from_the_vacuum_eV": {"HSE06": -6.25, "screened hybrid": -6.32, "r²SCAN+rVV10": -6.33, "rev-vdW-DF2": -6.55, "r²SCAN+rVV10 with spin–orbit coupling": -6.32}, "above_the_valence_band_eV": {"HSE06": 1.19, "screened hybrid": 1.71, "r²SCAN+rVV10": 0.79, "rev-vdW-DF2": 0.39, "r²SCAN+rVV10 with spin–orbit coupling": 0.79}, "below_the_conduction_band_eV": {"HSE06": 1.34, "screened hybrid": 1.88, "r²SCAN+rVV10": 1.17, "rev-vdW-DF2": 1.09, "r²SCAN+rVV10 with spin–orbit coupling": 1.17}}, {"transition": "(+1/0)", "from_the_vacuum_eV": {"HSE06": -5.8, "screened hybrid": -5.8, "r²SCAN+rVV10": -5.79, "rev-vdW-DF2": -6.05, "r²SCAN+rVV10 with spin–orbit coupling": -5.79}, "above_the_valence_band_eV": {"HSE06": 1.64, "screened hybrid": 2.22, "r²SCAN+rVV10": 1.32, "rev-vdW-DF2": 0.89, "r²SCAN+rVV10 with spin–orbit coupling": 1.33}, "below_the_conduction_band_eV": {"HSE06": 0.88, "screened hybrid": 1.36, "r²SCAN+rVV10": 0.63, "rev-vdW-DF2": 0.59, "r²SCAN+rVV10 with spin–orbit coupling": 0.63}}, {"transition": "(0/-1)", "from_the_vacuum_eV": {"HSE06": -5.02, "screened hybrid": -5.08, "r²SCAN+rVV10": -5.07, "rev-vdW-DF2": -5.2, "r²SCAN+rVV10 with spin–orbit coupling": -5.06}, "above_the_valence_band_eV": {"HSE06": 2.42, "screened hybrid": 2.94, "r²SCAN+rVV10": 2.05, "rev-vdW-DF2": 1.75, "r²SCAN+rVV10 with spin–orbit coupling": 2.05}, "below_the_conduction_band_eV": {"HSE06": 0.1, "screened hybrid": 0.64, "r²SCAN+rVV10": -0.09, "rev-vdW-DF2": -0.27, "r²SCAN+rVV10 with spin–orbit coupling": -0.09}}, {"transition": "(-1/-2)", "from_the_vacuum_eV": {"HSE06": -4.58, "screened hybrid": -4.56, "r²SCAN+rVV10": -4.52, "rev-vdW-DF2": -4.8, "r²SCAN+rVV10 with spin–orbit coupling": -4.51}, "above_the_valence_band_eV": {"HSE06": 2.87, "screened hybrid": 3.46, "r²SCAN+rVV10": 2.6, "rev-vdW-DF2": 2.14, "r²SCAN+rVV10 with spin–orbit coupling": 2.6}, "below_the_conduction_band_eV": {"HSE06": -0.34, "screened hybrid": 0.12, "r²SCAN+rVV10": -0.64, "rev-vdW-DF2": -0.66, "r²SCAN+rVV10 with spin–orbit coupling": -0.64}}], "agreement_of_the_methods": "HSE06, r²SCAN+rVV10 and rev-vdW-DF2 agree on the sign of the formation energy from the elements, and span 0.83 eV, or 75% of the largest. HSE06, screened hybrid, r²SCAN+rVV10 and rev-vdW-DF2 agree on its charge at mid-gap, though a level lies close to there. From the vacuum, the 4 functionals' (+2/+1) levels span 0.30 eV, or 12% of HSE06's gap. From the vacuum, the 4 functionals' (+1/0) levels span 0.26 eV, or 10% of HSE06's gap. From the vacuum, the 4 functionals' (0/-1) levels span 0.18 eV, or 7% of HSE06's gap. From the vacuum, the 4 functionals' (-1/-2) levels span 0.28 eV, or 11% of HSE06's gap.", "states": [{"charge": 2, "method": "HSE06", "net_spin_μB": 0, "structure": "One Cl lies 0.05 Å outwards and 0.08 Å sideways from a site of S, with 3 Sn at 2.72 (×2) and 2.82 Å. One Cl lies 0.05 Å outwards and 0.08 Å sideways from a site of S, with 3 Sn at 2.72 (×2) and 2.81 Å. The two sites are 3.59 Å apart. The Cl and the other Cl are 3.58 Å apart.", "Bader_charges_e": ["Cl -0.63", "Cl -0.63"], "one_electron_levels_in_the_gap_eV": {"HSE06": [], "r²SCAN+rVV10 with spin–orbit coupling": ["1.81 (×2): empty"]}, "charge_correction_eV": 2.38, "nearest_atoms": ["Cl -0.85 0.49 1.50", "Cl 0.85 -0.49 -1.50", "Sn -1.02 -1.77 0.01", "Sn 1.02 1.77 0.00", "Sn 2.87 -1.65 0.08", "Sn -2.87 1.66 -0.08", "S -2.66 -0.52 -1.37", "S -0.88 2.57 -1.37", "S 2.66 0.52 1.38", "S 0.88 -2.57 1.38", "S 2.74 -3.66 -1.44", "S 4.54 -0.54 -1.44", "S -2.74 3.66 1.44", "S -4.54 0.54 1.44", "S 2.77 2.68 -1.50", "S -0.93 -3.73 -1.49", "S 0.93 3.74 1.50", "S -2.77 -2.67 1.50"]}, {"charge": 1, "method": "HSE06", "net_spin_μB": 1, "structure": "One Cl lies 0.11 Å outwards and 0.20 Å sideways from a site of S, with 2 Sn at 2.64 and 2.76 Å. From it, that site's other neighbours are 1 Sn at 2.93 Å. One Cl lies 0.11 Å outwards and 0.20 Å sideways from a site of S, with 2 Sn at 2.64 and 2.76 Å. From it, that site's other neighbours are 1 Sn at 2.93 Å. The two sites are 3.59 Å apart. The Cl and the other Cl are 3.80 Å apart.", "largest_moments_μB": ["Sn 0.29", "S 0.16", "S 0.16", "S 0.07", "S 0.07", "Cl 0.05", "Cl 0.05"], "Bader_charges_e": ["Cl -0.63", "Cl -0.63"], "one_electron_levels_in_the_gap_eV": {"HSE06": ["1.53: up, filled, 53% on S, 35% on Sn, 11% on Cl", "2.34: down, empty, 59% on S, 36% on Sn, 5% on Cl"], "r²SCAN+rVV10 with spin–orbit coupling": ["1.43: filled", "1.79: empty"]}, "charge_correction_eV": 0.61, "nearest_atoms": ["Cl -0.95 0.55 1.55", "Cl 0.95 -0.55 -1.55", "Sn 0.91 1.58 0.00", "Sn -1.12 -1.93 0.00", "Sn -2.96 1.47 -0.10", "Sn 2.75 -1.83 0.11", "S -0.97 2.42 -1.41", "S 2.58 0.37 1.41", "S 4.46 -0.71 -1.40", "S -2.85 3.51 1.40", "S 2.69 2.52 -1.47", "S 0.84 3.59 1.47", "S -2.89 -0.64 -1.44", "S 0.89 -2.82 1.45", "S 2.66 -3.84 -1.42", "S -4.65 0.39 1.43", "S -2.93 -2.87 1.49", "S -1.03 -3.97 -1.48"], "next_states_found": [{"higher_by_eV": {"HSE06": 0.18}, "net_spin_μB": 1, "structure": "One Cl lies 0.09 Å outwards and 0.25 Å sideways from a site of S, with 2 Sn at 2.69 Å. From it, that site's other neighbours are 1 Sn at 2.92 Å. One Cl lies 0.05 Å outwards from a site of S, with 3 Sn at 2.76 Å. The two sites are 3.59 Å apart. The Cl and the other Cl are 3.57 Å apart."}]}, {"charge": 0, "method": "HSE06", "net_spin_μB": 0, "structure": "One Cl lies 0.17 Å outwards and 0.37 Å sideways from a site of S, with 2 Sn at 2.61 and 2.76 Å. From it, that site's other neighbours are 1 Sn at 3.03 Å. One Cl lies 0.18 Å outwards and 0.38 Å sideways from a site of S, with 2 Sn at 2.61 and 2.76 Å. From it, that site's other neighbours are 1 Sn at 3.03 Å. The two sites are 3.59 Å apart. The Cl and the other Cl are 4.01 Å apart.", "Bader_charges_e": ["Cl -0.63", "Cl -0.63"], "one_electron_levels_in_the_gap_eV": {"HSE06": ["1.44: filled, 56% on S, 34% on Sn, 10% on Cl"], "r²SCAN+rVV10 with spin–orbit coupling": ["1.40 (×2): filled"]}, "nearest_atoms": ["Cl -1.05 0.60 1.59", "Cl 1.05 -0.60 -1.61", "Sn 0.83 1.45 -0.01", "Sn -1.14 -1.96 -0.01", "Sn -3.06 1.33 -0.16", "Sn 2.67 -1.98 0.15", "S 4.40 -0.85 -1.35", "S -2.94 3.39 1.35", "S 0.76 3.48 1.45", "S 2.63 2.41 -1.46", "S 2.49 0.25 1.43", "S -1.03 2.29 -1.45", "S -4.75 0.27 1.41", "S 2.61 -3.97 -1.42", "S 0.94 -3.05 1.54", "S -3.12 -0.71 -1.55", "S -3.05 -3.01 1.46", "S -1.09 -4.15 -1.47"], "next_states_found": [{"higher_by_eV": {"HSE06": 0.17}, "net_spin_μB": 0, "structure": "One Cl lies 0.55 Å outwards and 0.55 Å sideways from a site of S, with 1 Sn at 2.54 Å. From it, that site's other neighbours are 2 Sn at 3.06 Å. One Cl lies 0.55 Å outwards and 0.55 Å sideways from a site of S, with 1 Sn at 2.55 Å. From it, that site's other neighbours are 2 Sn at 3.06 Å. The two sites are 3.59 Å apart. The Cl and the other Cl are 5.21 Å apart."}, {"higher_by_eV": {"HSE06": 0.24}, "net_spin_μB": 0, "structure": "One Cl lies 0.35 Å outwards and 0.35 Å sideways from a site of S, with 1 Sn at 2.56 Å. From it, that site's other neighbours are 2 Sn at 3.00 Å. One Cl lies 0.36 Å outwards and 0.36 Å sideways from a site of S, with 1 Sn at 2.56 Å. From it, that site's other neighbours are 2 Sn at 3.00 Å. The two sites are 3.59 Å apart. The Cl and the other Cl are 4.63 Å apart. Its moments are opposed (a broken-symmetry state), so this isn't a true gap between multiplets."}]}, {"charge": -1, "method": "HSE06", "net_spin_μB": 1, "structure": "One Cl lies 0.52 Å outwards and 0.58 Å sideways from a site of S, with 1 Sn at 2.54 Å. From it, that site's other neighbours are 2 Sn at 3.08 Å. One Cl lies 0.52 Å outwards and 0.59 Å sideways from a site of S, with 1 Sn at 2.54 Å. From it, that site's other neighbours are 2 Sn at 3.08 Å. The two sites are 3.59 Å apart. The Cl and the other Cl are 5.16 Å apart.", "largest_moments_μB": ["Sn 0.16", "Sn 0.15", "S 0.09", "S 0.09", "S 0.09", "S 0.09"], "Bader_charges_e": ["Cl -0.66", "Cl -0.66"], "one_electron_levels_in_the_gap_eV": {"HSE06": ["0.83: up, filled, 53% on S, 29% on Sn, 18% on Cl", "1.63: up, filled, 59% on S, 37% on Sn", "1.14: down, filled, 53% on S, 32% on Sn, 16% on Cl", "2.21: down, empty, 60% on S, 38% on Sn"], "r²SCAN+rVV10 with spin–orbit coupling": ["0.83: filled", "1.02: filled", "1.51: filled", "1.76: empty"]}, "charge_correction_eV": 0.6, "nearest_atoms": ["Cl -1.42 0.82 1.99", "Cl 1.42 -0.82 -2.00", "Sn -0.84 -1.45 0.00", "Sn 0.84 1.45 0.00", "Sn -2.90 1.68 0.11", "Sn 2.90 -1.67 -0.11", "S 2.86 -3.80 -1.52", "S 4.72 -0.58 -1.52", "S -4.72 0.58 1.52", "S -2.86 3.80 1.52", "S -1.13 2.67 -1.38", "S 1.13 -2.67 1.38", "S -2.88 -0.36 -1.39", "S 2.87 0.36 1.39", "S 0.88 3.65 1.45", "S 2.72 2.59 -1.45", "S -2.72 -2.59 1.45", "S -0.88 -3.65 -1.45"]}, {"charge": -2, "method": "HSE06", "net_spin_μB": 0, "structure": "One Cl lies 0.49 Å outwards and 0.62 Å sideways from a site of S, with 1 Sn at 2.55 Å. From it, that site's other neighbours are 2 Sn at 3.08 Å. One Cl lies 0.49 Å outwards and 0.62 Å sideways from a site of S, with 1 Sn at 2.55 Å. From it, that site's other neighbours are 2 Sn at 3.08 Å. The two sites are 3.59 Å apart. The Cl and the other Cl are 5.12 Å apart.", "Bader_charges_e": ["Cl -0.66", "Cl -0.66"], "one_electron_levels_in_the_gap_eV": {"HSE06": ["1.01: filled, 55% on S, 29% on Sn, 17% on Cl", "1.64: filled, 60% on S, 36% on Sn"], "r²SCAN+rVV10 with spin–orbit coupling": ["1.00 (×2): filled", "1.56 (×2): filled"]}, "charge_correction_eV": 2.4, "nearest_atoms": ["Cl -1.45 0.83 1.94", "Cl 1.45 -0.83 -1.94", "Sn 0.85 1.48 0.02", "Sn -0.85 -1.47 -0.01", "Sn 2.90 -1.67 -0.02", "Sn -2.90 1.67 0.02", "S 4.72 -0.59 -1.46", "S -4.72 0.59 1.46", "S 2.87 -3.79 -1.47", "S -2.87 3.79 1.48", "S -1.18 2.74 -1.45", "S 1.18 -2.74 1.45", "S -2.96 -0.34 -1.47", "S 2.96 0.34 1.47", "S 2.80 2.63 -1.44", "S -2.80 -2.63 1.45", "S 0.88 3.75 1.47", "S -0.88 -3.75 -1.47"]}], "lowest_neutral_shapes_of_the_search": [{"method": "r²SCAN+rVV10, roughly, in the small cell", "above_the_lowest_eV": 0.0, "net_spin_μB": 0, "structure": "One Cl lies 0.53 Å outwards and 0.50 Å sideways from a site of S, with 1 Sn at 2.57 Å. From it, that site's other neighbours are 2 Sn at 3.02 and 3.05 Å. One Cl lies 0.53 Å outwards and 0.50 Å sideways from a site of S, with 1 Sn at 2.57 Å. From it, that site's other neighbours are 2 Sn at 3.02 and 3.06 Å. The two sites are 3.62 Å apart. The Cl and the other Cl are 5.11 Å apart."}, {"method": "r²SCAN+rVV10, roughly, in the small cell", "above_the_lowest_eV": 0.01, "net_spin_μB": 0, "structure": "One Cl lies 0.19 Å outwards and 0.35 Å sideways from a site of S, with 2 Sn at 2.63 and 2.75 Å. From it, that site's other neighbours are 1 Sn at 3.01 Å. One Cl lies 0.17 Å outwards and 0.36 Å sideways from a site of S, with 2 Sn at 2.64 and 2.73 Å. From it, that site's other neighbours are 1 Sn at 3.00 Å. The two sites are 3.62 Å apart. The Cl and the other Cl are 4.08 Å apart."}, {"method": "r²SCAN+rVV10, roughly, in the small cell", "above_the_lowest_eV": 0.07, "net_spin_μB": 0, "structure": "One Cl lies 0.41 Å outwards and 0.43 Å sideways from a site of S, with 2 Sn at 2.63 and 2.84 Å. From it, that site's other neighbours are 1 Sn at 3.08 Å. One Cl lies 0.43 Å outwards and 0.46 Å sideways from a site of S, with 1 Sn at 2.58 Å. From it, that site's other neighbours are 2 Sn at 2.96 and 3.06 Å. The two sites are 3.62 Å apart. The Cl and the other Cl are 4.79 Å apart."}, {"method": "r²SCAN+rVV10, roughly, in the small cell", "above_the_lowest_eV": 0.15, "net_spin_μB": 2, "structure": "One Cl lies 0.28 Å outwards and 0.28 Å sideways from a site of S, with 1 Sn at 2.61 Å. From it, that site's other neighbours are 2 Sn at 2.92 and 2.94 Å. One Cl lies 0.28 Å outwards and 0.28 Å sideways from a site of S, with 1 Sn at 2.61 Å. From it, that site's other neighbours are 2 Sn at 2.92 and 2.94 Å. The two sites are 3.62 Å apart. The Cl and the other Cl are 4.40 Å apart."}], "run_times": ["r²SCAN+rVV10 single point in our DFT code (36 atoms): 12 s on 4 vCPUs (AMD EPYC).", "r²SCAN+rVV10 rough relaxations of the search, up to eight in turn, in our DFT code, 16 runs (36 atoms): 48 to 584 s each on 4 vCPUs (AMD EPYC 9755).", "relaxations with a learned potential, and not DFT (36 atoms): 14 s on one shared H100.", "r²SCAN+rVV10 single point in our DFT code, 7 runs (108 atoms): 27 to 141 s each on 16 vCPUs (AMD EPYC, AMD EPYC 9755).", "r²SCAN+rVV10 relaxation in our DFT code, 11 runs (108 atoms): 111 to 487 s each on 16 vCPUs (AMD EPYC 9755).", "HSE06 single point in our DFT code (108 atoms): 14 s on one H100.", "HSE06 relaxation in our DFT code, 14 runs (108 atoms): 11 to 33 s each on one H100.", "HSE06 search for a lower electronic state in our DFT code, 5 runs (108 atoms): 25 to 38 s each on one H100.", "r²SCAN+rVV10 search for a lower electronic state in our DFT code, 5 runs (108 atoms): 193 to 533 s each on 16 vCPUs (AMD EPYC 9755, AMD EPYC 9845).", "screened hybrid single point in our DFT code (108 atoms): 26 s on one H200.", "screened hybrid single point with a search for a lower electronic state in our DFT code, 5 runs (108 atoms): 33 to 76 s each on one H100.", "rev-vdW-DF2 single point in our DFT code (108 atoms): 23 s on 16 vCPUs (AMD EPYC).", "rev-vdW-DF2 relaxation with a search for a lower electronic state in our DFT code, 5 runs (108 atoms): 133 to 429 s each on 16 vCPUs (AMD EPYC 9755).", "r²SCAN+rVV10 spin–orbit single point in our DFT code (108 atoms): 13 s on one H200.", "r²SCAN+rVV10 spin–orbit single point with a search for a lower electronic state in our DFT code, 5 runs (108 atoms): 12 to 25 s each on one H100."]}